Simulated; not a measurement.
{"formula": "Sr3Ag2Fe2O5Se2", "space_group": "I4/mmm", "property": "electronic permittivity and Born charges", "method": {"name": "HSE06 perturbation theory, with the ions held, on the structure from r²SCAN, in its magnetic order and averaged over that order's domains", "program": "dft", "known_error": "In our tests of HSE06 on 15 magnetic insulators, beside four in which it gave no value or didn't finish, the electronic permittivity was typically 6% from the measured one, and no crystal's mean error was much over 10%, except in two compounds of Eu, whose values were 20 and 51% too high."}, "notes": ["The indices and the reflectance, at normal incidence, hold well below the gap and above the vibrations, and the polarisability is by Clausius and Mossotti's relation. A single permittivity is a mean over directions, and the single index and the reflectance follow from the mean electronic permittivity. The principal indices are listed lowest first, and the birefringence is their spread.", "Tensors have x along a and y in the plane of a and b, and a Born tensor is that of the atom at its site's listed position, with a row for each direction of the field. An element's sites are numbered in the structure's order.", "The structure's stability wasn't tested in HSE06.", "The remaining notes are on the crystal's structure and ground state.", "r²SCAN can choose the wrong magnetic order, or give one to a crystal that really has none."], "caution": "Some of these results are doubtful; see the notes after them.", "structure": {"cell": {"a": 3.986, "c": 28.394}, "sites": [["Ag", "4d", 0, 0.5, 0.25], ["Sr", "2a", 0, 0, 0], ["Sr", "4e", 0, 0, 0.1296], ["Fe", "4e", 0, 0, 0.4345], ["O", "2b", 0, 0, 0.5], ["O", "8g", 0, 0.5, 0.074], ["Se", "4e", 0, 0, 0.3178]], "relaxed_in": "r²SCAN", "starting_structure": "a calculated one from the Open Quantum Materials Database"}, "values": {"electronic_permittivity": 5.79, "refractive_index": 2.41, "principal_refractive_indices": [2.4, 2.4, 2.421], "birefringence": 0.021, "reflectance_below_the_gap": 0.171, "electronic_polarisability_Å3_per_formula_unit": 33.1, "electronic_permittivity_tensor": [[5.76, 0, 0], [0, 5.76, 0], [0, 0, 5.86]], "born_charges_e": [{"site": "Ag", "mean": 1.02, "tensor": [[1.1, 0, 0], [0, 1.1, 0], [0, 0, 0.86]]}, {"site": "Sr1", "mean": 2.7, "tensor": [[2.53, 0, 0], [0, 2.53, 0], [0, 0, 3.03]]}, {"site": "Sr2", "mean": 2.63, "tensor": [[2.49, 0, 0], [0, 2.49, 0], [0, 0, 2.91]]}, {"site": "Fe", "mean": 4.16, "tensor": [[4.24, 0, 0], [0, 4.24, 0], [0, 0, 4.0]]}, {"site": "O1", "mean": -2.55, "tensor": [[-1.64, 0, 0], [0, -1.64, 0], [0, 0, -4.36]]}, {"site": "O2", "mean": -2.84, "tensor": [[-3.94, 0, 0], [0, -2.11, 0], [0, 0, -2.45]]}, {"site": "Se", "mean": -2.21, "tensor": [[-2.22, 0, 0], [0, -2.22, 0], [0, 0, -2.19]]}]}, "ground_state": {"method": "r²SCAN", "program": "dft", "energy_above_hull_meV_per_atom": 0, "magnetic_order": "antiferromagnetic"}, "notes_on_the_results": {"notes": ["Those differ slightly, which adds to the error of any difference between the runs, and can by itself fail a check.", "The field's first k-mesh was too coarse, so HSE06's response is from a finer one.", "Where the gap without exact exchange is narrow or closed, as it is here, HSE06's electronic permittivity can be far off.", "The remaining notes are on the crystal's structure and ground state.", "Without a U, the gap in r²SCAN of a compound with moments on an open d shell can be several times too narrow."]}, "run_times": {"this_property": ["HSE06 single point (28 atoms, 20 k-points, spin-polarised): 64 s on 16 vCPUs (AMD EPYC).", "HSE06 DFPT permittivity and Born charges with their ground state (28 atoms, 20 k-points, spin-polarised): 54 min on 32 vCPUs (Intel Xeon).", "PBEsol+U single point (28 atoms, 20 k-points, spin-polarised): 37 s on 4 vCPUs (Intel Xeon).", "PBEsol+U single point (28 atoms, 80 k-points, spin-polarised): 58 s on 16 vCPUs (Intel Xeon).", "PBEsol+U single point with band energies, 4 runs (28 atoms, 80 k-points, spin-polarised): from 14 s (bands at 5 k-points) to 33 s (bands at 43 k-points) on 16 vCPUs (AMD EPYC), summing to 94 s.", "HSE06 DFPT permittivity and Born charges with their ground state (28 atoms, 72 k-points, further k-points of its own for the field's response, spin-polarised): 66 min on 32 vCPUs (Intel Xeon).", "Together these used 65 vCPU-hours."]}}